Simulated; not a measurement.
{"material": "A free film of tetragonal (P4₂/nmc) ZrO2 with (110) faces, 7 layers of cations thick, at its crystal's own lattice, bare", "series": ["A free film of tetragonal (P4₂/nmc) ZrO2 with (110) faces, at its crystal's own lattice, bare. What changes is the thickness.", "A free film of a compound in the phase tetragonal (P4₂/nmc) with (110) faces, 7 layers of cations thick, at its crystal's own lattice, bare. What changes is the compound.", "A free film of ZrO2 with faces that come from the fluorite cube's {100}, 7 layers of cations thick, at its crystal's own lattice, bare. What changes is the phase and its face."], "method": "Plane-wave PAW DFT in VASP 6.6.1, with static nuclei and a 600 eV cutoff, on a neutral periodic film of Zr14O28 with 14 Å of vacuum and a dipole correction. It was cut from the crystal's r²SCAN+rVV10 structure (indexed on a cell of 3.595, 3.595 and 5.204 Å at 90.0°, 90.0° and 90.0°), with a face of 5.084 × 5.204 Å at 90.0°. Energies are on a 2×2 k-mesh that is shifted off Γ. Levels are on a 2×2 one with Γ, which can miss a band's edge, and so are HSE06's energies, as differences from r²SCAN+rVV10's. One-shot HSE06 is HSE06's energy and levels on r²SCAN+rVV10's orbitals, without self-consistency. There is no vibrational energy, substrate or electrode. The learned potential PET-MAD, with an electrostatic term of ours, relaxed 150 arrangements of a face on 1 cut between the layers of cations, with the inside held, and then 58 whole films. It also relaxed 21 starts made from the forms that like films take at another thickness or strain, in a smaller cell or in a like compound. This film comes from such a start. With steps from PET-MAD, r²SCAN+rVV10 relaxed 5 structures, and this is the lowest that keeps the phase. The others ended +0.00, +0.01, -1.10 and -1.69 eV from it. No larger cell was searched, and no other phase unless this film or a like one fell into it. Every atom was free, with no symmetry. The other functionals' values are single points on that structure and on its crystal's. By our own marks, a film keeps its phase if at most a twentieth of its middle layers' bonds break, as few are new, and as vectors they lie within 0.3 Å of the crystal's on average, and keep 40% of the differences between their lengths. A bond that moves by over 1.2 Å counts as broken.", "known_errors": ["r²SCAN+rVV10's bare surface energies, as means over Wulff shapes, against 17 measured on oxides, nearly all by calorimetry on powders: 28% off on average (our mark is 25%), and 7 are too large in size; the changes between them are 79% off (mark 50%), and 37 of 49 go the right way. This missed our marks. The measurements disagree too: monoclinic ZrO2 has 3.45 J/m² by its heat of solution (Radha et al., 2009), and 1.93 by that of adsorbing water (Drazin and Castro, 2015).", "r²SCAN+rVV10's shifts of the outer atoms, against 18 from diffraction on TiO2, Al2O3, MgO and ZnO: 64% off on average (our mark is 40%), and 12 are too large in size; 16 of 18 have the right sign. This missed our marks.", "The crystals' ionisation energies in HSE06, one-shot or self-consistent, against 9 from photoemission on oxides and GaN: 7% off on average (our mark is 10%), and 3 are too large in size; the changes between them are 71% off (mark 50%), and 24 of 27 go the right way. This missed our marks.", "A search with twice the effort, from another seed, found a lower form, by over 0.02 J/m², in 0 of 40 bare films that keep their phase. The largest gain was 0.00 J/m², or 0% of their mean surface energy.", "The records give the forms so found, but a film with no such start may have missed as much.", "In PBEsol, Quantum ESPRESSO's energies for each area differ from VASP's by 1.1% on average, in 82 of our bare films.", "On average over the 319 of our bare ZrO2 films that had both, one-shot HSE06 differs from self-consistent HSE06 by 0.2% in the energy for each area, +0.05 eV (+0.6%) in the ionisation energy and +0.12 eV (+2.4%) in the gap."], "doubts": ["Some of these results are doubtful; see the notes after them."], "thickness_at_the_crystal's_density_nm": 1.78, "r²SCAN+rVV10_phase": "Of the 64 bonds that its middle has as cut, it has broken 0, and it has made 0 new. As vectors they lie 0.16 Å from the crystal's, and have 86% of the differences between their lengths. The coordination there is 6.6. So it keeps its phase. It is only metastable, as another film that was found lies 1.69 eV a cell (121 meV per cation) lower in r²SCAN+rVV10, at the same lattice. Of the 64 bonds that that one's middle has as cut, it has broken 8, and it has made 0 new. As vectors they lie 0.75 Å from the crystal's, and have -0% of the differences between their lengths. The coordination there is 6.5. So it has left its phase, as it was cut. Of the compound's crystals that we calculated, each turned and strained to fit, the nearest to its middle is monoclinic (P2₁/c), with the atoms a root-mean-square 0.14 Å off, and the next is non-polar orthorhombic (Pbcn), at 0.32 Å.", "energies": {"about": "The film's energy over that of its crystal, for the area of its two faces, so it's their mean.", "surface_energy_J_per_m2": {"r²SCAN+rVV10": 2.078, "r²SCAN": 1.814, "PBEsol": 1.772, "LDA": 2.105, "one-shot HSE06": 1.728, "HSE06": 1.728, "spread_as_percent_of_the_main_value": 18}, "the_compound's_usual_phase": "monoclinic (P2₁/c)", "the_film's_energy_over_that_phase's_crystal_meV_per_cation": {"r²SCAN+rVV10": 551.1, "r²SCAN": 507.6, "PBEsol": 496.5, "LDA": 551.2, "one-shot HSE06": 504.3, "HSE06": 502.9}, "its_own_crystal's_part_of_that_meV_per_cation": {"r²SCAN+rVV10": 60.9, "r²SCAN": 79.8, "PBEsol": 78.7, "LDA": 54.7, "one-shot HSE06": 96.6, "HSE06": 95.3}}, "r²SCAN+rVV10_stress": {"about": "The film's stress beyond its crystal's, as the mean of its two faces. It's positive where a face would shrink, and x is along the cell's first axis.", "surface_stress_N_per_m": {"xx": 4.08, "yy": 7.35, "xy": 6.06}}, "levels_eV": {"the_top's_vacuum_over_the_bottom's": {"r²SCAN+rVV10": 0.0, "r²SCAN": 0.0, "PBEsol": 0.0, "LDA": 0.0, "HSE06": 0.0}, "about_the_edges": "Against the vacuum beside each face. The film's own edges are its last filled and first empty levels, wherever in the film they lie. The crystal's edges are those of the bulk, placed by the mean potential at the middle layers' cations, so they leave out surface states and confinement.", "the_film's_own_edges": {"r²SCAN+rVV10": {"top": {"ionisation_energy": 7.44, "electron_affinity": 3.79}, "bottom": {"ionisation_energy": 7.44, "electron_affinity": 3.79}, "gap": 3.65}, "one-shot HSE06": {"top": {"ionisation_energy": 8.2, "electron_affinity": 3.34}, "bottom": {"ionisation_energy": 8.2, "electron_affinity": 3.34}, "gap": 4.87}, "HSE06": {"top": {"ionisation_energy": 8.16, "electron_affinity": 3.42}, "bottom": {"ionisation_energy": 8.16, "electron_affinity": 3.42}, "gap": 4.74}}, "the_crystal's_edges": {"r²SCAN+rVV10": {"top": {"ionisation_energy": 8.12, "electron_affinity": 3.54}, "bottom": {"ionisation_energy": 8.12, "electron_affinity": 3.55}, "gap": 4.58}, "one-shot HSE06": {"top": {"ionisation_energy": 8.84, "electron_affinity": 3.05}, "bottom": {"ionisation_energy": 8.84, "electron_affinity": 3.05}, "gap": 5.79}, "HSE06": {"top": {"ionisation_energy": 8.87, "electron_affinity": 3.17}, "bottom": {"ionisation_energy": 8.87, "electron_affinity": 3.17}, "gap": 5.7}}}, "r²SCAN+rVV10_structure": {"about": "Coordinations are Hoppe's effective ones, with their weighted bond lengths. An anion's charge is Bader's, with its hydrogens'. A face's anions are those down to 1.2 Å under its outer layer of cations.", "space_group_within_0.05_A": "Pc", "its_cut_leaves_two_like_faces": true, "the_crystal": {"coordination": 6.7, "bond_A": 2.156, "bader_charge_e": 2.69, "anions": ["8 O on 4 cations at 2.23 Å, -1.34 e"]}, "layers_of_cations_from_the_top": {"coordination": [4.8, 6.3, 6.6, 6.5, 6.6, 6.3, 4.8], "bond_A": [2.081, 2.154, 2.161, 2.154, 2.161, 2.153, 2.081], "bader_charge_e": [2.61, 2.68, 2.68, 2.68, 2.68, 2.68, 2.61]}, "spacings_between_them_A": [2.608, 2.571, 2.557, 2.559, 2.573, 2.609], "their_changes_from_the_crystal's_percent": [2.6, 1.1, 0.6, 0.7, 1.2, 2.7], "each_face's_anions_and_any_foreign_ones_inside": {"top": ["2 O on 2 cations at 2.05 Å, -1.27 e", "2 O on 4 cations at 2.26 Å, -1.35 e"], "bottom": ["2 O on 2 cations at 2.05 Å, -1.27 e", "2 O on 4 cations at 2.26 Å, -1.35 e"]}, "cell_A": [[5.084, 0.0, 0.0], [0.0, 5.204, 0.0], [0.0, 0.0, 31.4]], "fractional_positions": {"O": "0.7550 0.2503 0.7764; 0.2569 0.7445 0.7761; 0.2538 0.2375 0.7165; 0.7558 0.7548 0.7164; 0.7579 0.2541 0.6952; 0.2485 0.7345 0.6947; 0.2402 0.2771 0.6293; 0.7585 0.7122 0.6293; 0.7544 0.2071 0.6162; 0.2425 0.7833 0.6156; 0.7535 0.7891 0.5432; 0.2448 0.1984 0.5432; 0.7529 0.3018 0.5386; 0.2446 0.6852 0.5382; 0.7445 0.1851 0.4620; 0.2528 0.8015 0.4616; 0.2537 0.2889 0.4569; 0.7446 0.6981 0.4569; 0.7434 0.2816 0.3846; 0.2557 0.7064 0.3840; 0.7413 0.7754 0.3707; 0.2591 0.2111 0.3707; 0.7487 0.2331 0.3054; 0.2561 0.7496 0.3049; 0.2559 0.2517 0.2836; 0.7536 0.7367 0.2835; 0.7581 0.2445 0.2239; 0.2562 0.7496 0.2236", "Zr": "0.5075 0.9987 0.7473; 0.0066 0.4980 0.7456; 0.5019 0.4913 0.6644; 0.0007 0.9923 0.6624; 0.9997 0.4945 0.5823; 0.5002 0.9950 0.5807; 0.9998 0.9935 0.5016; 0.4996 0.4934 0.4986; 0.0003 0.4948 0.4193; 0.5002 0.9938 0.4179; 0.5014 0.4906 0.3377; 0.0026 0.9898 0.3356; 0.5087 0.9982 0.2542; 0.0096 0.4990 0.2529"}}, "notes_on_the_results": {"doubts": ["Any faces with which it leaves its phase are passed over, so its faces needn't be those that it has at other thicknesses.", "No barrier towards the lower film was calculated, so this one may only rest on a shoulder on the way there."]}, "run_times": ["a crystal's r²SCAN+rVV10 relaxation in VASP, with steps from PET-MAD, 10 runs (12 to 24 atoms): 274 to 1,537 s each on 16 vCPUs (AMD EPYC, Intel Xeon).", "a search of the faces with the learned potential PET-MAD, 2 runs (42 atoms): 420 to 621 s each on 16 vCPUs (AMD EPYC).", "a film's r²SCAN+rVV10 relaxation in VASP, with steps from PET-MAD, 6 runs (42 atoms): 661 to 2,017 s each on 16 vCPUs (AMD EPYC, Intel Xeon).", "relaxations with the learned potential PET-MAD, 3 runs (42 atoms): 43 to 173 s each on 8 vCPUs (AMD EPYC, Intel Xeon).", "a film's single points in VASP, in r²SCAN+rVV10, r²SCAN, PBEsol and the LDA, with Bader's charges by critic2 (42 atoms): 1,130 s on 16 vCPUs (Intel Xeon).", "a film's one-shot HSE06 single point in VASP, after one in r²SCAN+rVV10 (42 atoms): 546 s on 16 vCPUs (AMD EPYC).", "a film's HSE06 single point in VASP, after one in r²SCAN+rVV10 (42 atoms): 2,174 s on 32 vCPUs (Intel Xeon).", "a crystal's single points in VASP, in r²SCAN+rVV10, r²SCAN, PBEsol and the LDA, with Bader's charges by critic2 (12 atoms): 221 s on 8 vCPUs (AMD EPYC).", "a crystal's one-shot HSE06 single point in VASP, after one in r²SCAN+rVV10, 3 runs (12 atoms): 158 to 197 s each on 8 vCPUs (AMD EPYC).", "a crystal's HSE06 single point in VASP, after one in r²SCAN+rVV10 (12 atoms): 736 s on 16 vCPUs (AMD EPYC).", "a crystal's single points in VASP, in r²SCAN+rVV10, r²SCAN, PBEsol and the LDA, with Bader's charges by critic2, 2 runs (12 atoms): 155 to 179 s each on 16 vCPUs (AMD EPYC).", "a crystal's HSE06 single point in VASP, after one in r²SCAN+rVV10, 2 runs (12 atoms): 952 to 1,148 s each on 32 vCPUs (AMD EPYC).", "a crystal's r²SCAN+rVV10 relaxation in VASP, with steps from PET-MAD, 2 runs (12 atoms): 330 to 446 s each on 8 vCPUs (Intel Xeon)."]}